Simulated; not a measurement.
{"formula": "Ta3Al", "space_group": "Pm-3n", "property": "electric field gradients and quadrupole couplings", "method": {"name": "r²SCAN", "program": "dft", "known_error": "In our tests on 74 crystals, 83 quadrupole couplings of various elements lay typically 10% from the measured ones, and within 25% four times in five, though small ones can be far off."}, "notes": ["The gradients are for atoms at rest. Vzz is the tensor's principal value of largest size. A coupling is the size of eQVzz/h, for the isotope's tabulated quadrupole moment Q (Stone, IAEA, INDC(NDS)-0833, 2021).", "Spin–orbit coupling is left out, which can move the gradients at and beside Ta. In our tests it moved some heavy elements' by next to nothing, and Bi's in Bi₂Se₃ by over half."], "values": {"sites": {"Ta": {"Vzz_1e21_V_per_m2": 22.4, "asymmetry": 0.0, "Vzz_axis": "along ⟨100⟩ (towards a neighbouring Ta)", "isotope": "181Ta", "quadrupole_coupling_size_MHz": 1713, "highest_NQR_line_MHz": 367}, "Al": {"Vzz_1e21_V_per_m2": 0.0}}}, "structure": {"cell": {"a": 5.181}, "sites": [["Ta", "6c", 0.25, 0, 0.5], ["Al", "2a", 0, 0, 0]], "relaxed_in": "r²SCAN", "starting_structure": "a calculated one from the Alexandria database"}, "ground_state": {"method": "r²SCAN", "program": "dft", "energy_above_hull_meV_per_atom": 76, "magnetic_order": "none"}, "notes_on_the_results": {"notes": ["Among the atoms of Ta, Vzz lies along 3 different directions.", "By Löwdin's projections, Ta's d orbitals hold 4.12 electrons, and dxy + dx²−y² − (dxz + dyz)/2 − dz² is −0.12, with z along the axis of Vzz. These counts move charge from anions to cations, so they compare only between sites with like neighbours, and to about 0.03 electron. A positive imbalance makes Vzz more positive, but uneven p orbitals, which aren't counted, often outweigh it.", "The remaining notes are on the crystal's structure and ground state.", "Another structure of this formula, one from Alexandria in space group Cmcm, lies 38 meV per atom below the crystal."]}, "run_times": {"this_property": ["r²SCAN single point with electric field gradients, 2 runs (8 atoms): 19 s (1,372 k-points) and 21 s (2,916 k-points) on 4 vCPUs (Intel Xeon).", "r²SCAN single point (8 atoms, 686 k-points): 11 s on 4 vCPUs (Intel Xeon).", "Together these used 3.4 vCPU-minutes."]}}